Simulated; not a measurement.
{"formula": "SrHf3N4", "space_group": "P6_3/mmc", "property": "Bader charges", "method": {"name": "r²SCAN, with Bader's analysis of the density", "program": "our DFT code", "known_error": "In our tests on over 100 crystals, our DFT code's and VASP's mean charges of an element differed by 0.01 e in the median, and by about 0.3 e at most, in perchlorates, where our DFT code's match a calculation with all the electrons."}, "notes": ["Sites are numbered by element in the order of the structure's list, and are given only where an element's atoms differ by 0.05 e or more.", "A Bader charge is not an oxidation state: in a salt it's usually smaller, and in an alloy it also counts how the atoms share the space.", "Our own script averages the atoms' charges, and gives any maximum of the density on a bond between two like atoms of a non-metal or metalloid to those atoms.", "Electrons between the atoms, as in an electride, count as an atom's unless the density has a maximum there.", "The values leave out spin–orbit coupling."], "structure": {"cell": {"a": 3.255, "c": 22.298}, "sites": [["Sr", "2c", "1/3", "2/3", 0.25], ["Hf", "2a", 0, 0, 0], ["Hf", "4f", "1/3", "2/3", 0.6179], ["N", "4e", 0, 0, 0.1689], ["N", "4f", "1/3", "2/3", 0.0582]], "relaxed_in": "r²SCAN", "starting_structure": "a calculated one from the Alexandria database"}, "values": {"mean_charges_e": {"Sr": 1.32, "Hf": 2.16, "N": -1.95}, "charges_of_unlike_sites_e": {"Hf1": 2.04, "Hf2": 2.22, "N1": -1.9, "N2": -2.01}, "mean_basin_volumes_Å3": {"Sr": 15.8, "Hf": 11.1, "N": 13.3}}, "ground_state": {"method": "r²SCAN", "program": "our DFT code", "energy_above_hull_meV_per_atom": 14, "magnetic_order": "none"}, "run_times": {"this_property": ["Our DFT code, r²SCAN single point with Bader charges (16 atoms, 675 k-points): 44 s on 4 vCPUs (AMD EPYC)."]}}